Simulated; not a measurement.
{"title": "On α-AlF₃(01-12) at its fivefold site, SiCl₄ hands one Cl to one Al atom, and leaves with one of the surface's halogen atoms", "sort": "barrier of a ligand exchange", "process": "A model of a step in thermal atomic layer etching. Materials and reagents are varied systematically, so this pair needn't be a known or workable etch.", "equation": "F* + SiCl₄ → Cl* + SiFCl₃", "notation": "A star marks what is bound to the surface. Each gas is the one written molecule, though some would condense or form dimers, as those of Al and Ga do strongly.", "surface": "α-AlF₃(01-12) at its fivefold site. The reacting atom is one of the top Al atoms, chosen for its low coordination. It starts with 5 F as neighbours, of which no F is terminal. Only paths that hand the ligand to that atom were searched.", "series": [{"series": "On fluorides and fluorinated surfaces, SiCl₄ hands one Cl to a metal atom, and leaves with one of the surface's halogen atoms", "what_changes": "the surface", "here": "α-AlF₃(01-12) at its fivefold site"}, {"series": "On surfaces of AlF₃, SiCl₄ hands one Cl to a metal atom, and leaves with one of the surface's halogen atoms", "what_changes": "the face or the site", "here": "α-AlF₃(01-12) at its fivefold site"}, {"series": "On the fivefold site of the (01-12) face of a trifluoride of corner-sharing octahedra, SiCl₄ hands one Cl to a metal atom, and leaves with one of the surface's halogen atoms", "what_changes": "the compound", "here": "AlF₃"}, {"series": "On α-AlF₃(01-12) at its fivefold site, a reagent hands one Cl to one Al atom, and leaves with one of the surface's halogen atoms", "what_changes": "the reagent", "here": "SiCl₄"}, {"series": "On α-AlF₃(01-12) at its fivefold site, MCl₄ hands one Cl to one Al atom, and leaves with one of the surface's halogen atoms", "what_changes": "the central atom M", "here": "Si"}, {"series": "On α-AlF₃(01-12) at its fivefold site, a compound of Si hands one Cl to one Al atom, and leaves with one of the surface's halogen atoms", "what_changes": "the ligands that stay", "here": "SiCl₄"}, {"series": "On α-AlF₃(01-12) at its fivefold site, SiCl₄ hands one Cl after another to one Al atom", "what_changes": "the number that the atom has already", "here": 0}, {"series": "On α-AlF₃(01-12) at its fivefold site, SiL₄ hands one L to one Al atom, and leaves with one of the surface's halogen atoms", "what_changes": "the ligand L", "here": "Cl"}], "method": {"slab": "The slab was cut from the crystal, at r²SCAN+rVV10's lattice, as a stoichiometric and nonpolar one whose ending the learned potential PET-MAD chose. Both its sides were relaxed in r²SCAN+rVV10 before its lowest atoms were held. For this record DFT relaxed all but the 56 held atoms of the slab's 192 (Al₄₈F₁₄₄), in a periodic cell of 13.87 by 13.87 Å at 88° (1.92 nm²) that is 27.5 Å high.", "dft": "Plane-wave PAW DFT, with a cutoff of 570 eV (around which the plane waves fade out), the Γ point alone, Gaussian smearing of 0.02 eV and a dipole correction. Each gas is one molecule in a box, at the same cutoff. Structures were converged on r²SCAN+rVV10's own forces, to 0.03 eV/Å unless a doubt says otherwise, by our optimiser, in which a learned potential only chooses the next point. Each energy is then a single point with a search for lower electronic states, magnetic ones included. The values in HSE06-D3(BJ), rev-vdW-DF2, RPBE and ωB97M-V are such single points on r²SCAN+rVV10's structures, and not those methods' own minima or saddles. RPBE has no dispersion term, so can put a state that dispersion binds, as it does a large adsorbed molecule, far too high.", "search": "Paths were searched with the potential PET-MAD (PET-MAD-S 1.6, learned from r²SCAN without spin), with D3(BJ) added. From 64 choices of reacting atoms it relaxed 208 poses with the bonds half made, tried to climb from 35 of them to saddles, and drove the bonds from 20 other starts, and found 49 paths, repeats included. The choices were of these sorts: Si goes to a terminal F that isn't bonded to that Al atom; Si goes to a bridging F of the same Al atom; Si goes to a bridging F that isn't bonded to that Al atom. 3 of the lowest paths were then tried in DFT. Each saddle has a negative curvature in DFT, and was followed down on both sides. A lower path, or another reaction altogether, may exist. Any barrier between the gas and the path's start wasn't searched for in DFT. Where a path's products lie above its saddle, it was ranked mostly by their energy in the potential. The chosen path began with the reagent's centre already on the anion, so DFT also sought the way there, by drawing that bond apart. The given path starts with the steps that it found. The potential also searched for deeper bound states, from about 30 starts in which the ligand had already passed.", "zero_point_terms": "They are harmonic, from the vibrations of 17 atoms at and around the reacting bonds, with all the others held.", "warnings": "The optimiser's points go through the program's interface for dynamics, which can warn of a trajectory's energy whenever the search jumps to an unrelated structure. A real change of electronic state at a given structure shows against its single point, and is then listed as a doubt."}, "known_errors": ["This sort missed our check against the temperatures at which chlorosilanes begin to exchange Cl for F on fluoride powders, which tests only an order. Over 14 cases, the path's highest point over the free reagent in r²SCAN+rVV10 put 16 of 22 like pairs (73%) in the measured order, where the mark was 75% and chance gives 50%. No other reagent or sort of surface was tested. Si(CH₃)₄, which doesn't react, lay above SiCl₄ on 5 of the 5 fluorides that have both values, where the mark was 5 of 6. No single step's measured barrier was found.", "A search with twice the effort and another seed led DFT to a highest saddle or a product over 0.1 eV lower in 8 of 28 repeated cases (by up to 1.19 eV), and to another sort of outcome in 3. On bare oxides alone, it found a lower one in 4 of 7. A finer k-mesh changed 14 cases' energies by 0.003 eV on average (0.4% of their mean size), and by at most 0.01.", "Molecules and crystals passed our check of the changes between like cases, against measured or tabulated enthalpies, which include the vibrations that these energies lack. r²SCAN+rVV10's mean errors, with their shares of the enthalpies' mean size, were 0.17 eV (5%) for 19 sublimations of halides, 0.10 eV (9%) for 13 gaseous dimers and adducts, 0.31 eV (33%) for 9 gas reactions that each exchange two to four F for Cl (half of it from InF₃ alone) and 0.33 eV (35%) for 4 reactions that form gaseous acetylacetonates. In the first two groups its values mostly lie above the enthalpies. On r²SCAN+rVV10's structures the four shares were 4, 8, 50 and 52% in HSE06-D3(BJ); 11, 10, 39 and 46% in rev-vdW-DF2; 43, 42, 41 and 53% in RPBE; 4, 5, 35 and 24% in ωB97M-V.", "Energies are electronic ones, extrapolated to no smearing, with no zero-point, thermal or entropy terms and no spin–orbit coupling. They hold for this slab and coverage, and the slab's size wasn't varied for this case."], "reacting_bonds": {"site_and_mechanism": "Si goes to a terminal F that isn't bonded to that Al atom", "bonds_to_form": ["Cl194–Al16", "Si193–F178"], "bonds_to_break": ["Si193–Cl194"], "bonds_free_to_break_or_stay": ["F178–Al18"]}, "outcome": "Two saddles were found on the path. This path's largest rise is from the adsorbed complex to the products apart. Off this path, a larger rise is the leaving molecule's desorption (with any later settling of the surface), after the exchange, from the most strongly bound state that a separate search found.", "values": [{"quantity": "barrier", "definition": "The energy of saddle 1 less that of the adsorbed complex. It's the path's largest rise from a minimum to a later saddle. The path itself starts 0.06 eV above the latter, and no barrier between those two was calculated. Each method takes its own largest such value, among the sound states that it calculated, so in HSE06-D3(BJ), rev-vdW-DF2 and RPBE it's from the adsorbed complex to saddle 2.", "eV": {"r²SCAN+rVV10": 0.27, "HSE06-D3(BJ)": 0.38, "rev-vdW-DF2": 0.36, "RPBE": 0.83, "ωB97M-V": 0.26}, "agreement": "The slab's 4 methods with dispersion span 0.12 eV, or 44% of r²SCAN+rVV10's value.", "zero_point_term_to_add_eV": {"r²SCAN+rVV10": 0.0}}, {"quantity": "saddle's energy from the gas", "definition": "The energy of saddle 1 less that of the reactants apart. It's negative where the saddle lies below the gas's level. Each method takes its own largest such value, among the sound states that it calculated, so in HSE06-D3(BJ), rev-vdW-DF2 and RPBE it's from the reactants apart to saddle 2.", "eV": {"r²SCAN+rVV10": -0.42, "HSE06-D3(BJ)": -0.26, "rev-vdW-DF2": -0.15, "RPBE": 1.22, "ωB97M-V": -0.41}, "agreement": "The slab's 4 methods with dispersion agree on the sign, and span 0.27 eV, or 64% of r²SCAN+rVV10's value. RPBE, without dispersion, has the opposite sign to r²SCAN+rVV10.", "zero_point_term_to_add_eV": {"r²SCAN+rVV10": 0.02}}, {"quantity": "reverse barrier", "definition": "The energy of saddle 1 less that of the path's end. It's the largest such rise on the way back from the path's end. Each method takes its own largest such value, among the sound states that it calculated, so in HSE06-D3(BJ), rev-vdW-DF2 and RPBE it's from the path's end to saddle 2.", "eV": {"r²SCAN+rVV10": 0.2, "HSE06-D3(BJ)": 0.2, "rev-vdW-DF2": 0.16, "RPBE": 0.27, "ωB97M-V": 0.23}, "agreement": "The slab's 4 methods with dispersion span 0.07 eV, or 35% of r²SCAN+rVV10's value.", "zero_point_term_to_add_eV": {"r²SCAN+rVV10": -0.02}}, {"quantity": "largest rise", "definition": "Each method's own largest rise from one state to a later one, between the reactants and the products, among the path's states that it calculated. In r²SCAN+rVV10 it's from the adsorbed complex to the products apart.", "eV": {"r²SCAN+rVV10": 0.5, "HSE06-D3(BJ)": 0.46, "rev-vdW-DF2": 0.38, "RPBE": 1.22, "ωB97M-V": 0.46}, "agreement": "The slab's 4 methods with dispersion span 0.12 eV, or 24% of r²SCAN+rVV10's value.", "zero_point_term_to_add_eV": {"r²SCAN+rVV10": -0.02}}, {"quantity": "adsorption energy", "definition": "The energy of the adsorbed complex less that of the reactants apart. It's negative where the gas binds, before it reacts. Only places near the reacting sites were searched.", "eV": {"r²SCAN+rVV10": -0.69, "HSE06-D3(BJ)": -0.64, "rev-vdW-DF2": -0.52, "RPBE": 0.39, "ωB97M-V": -0.67}, "agreement": "The slab's 4 methods with dispersion agree on the sign, and span 0.17 eV, or 25% of r²SCAN+rVV10's value. RPBE, without dispersion, has the opposite sign to r²SCAN+rVV10.", "zero_point_term_to_add_eV": {"r²SCAN+rVV10": 0.02}}, {"quantity": "reaction energy", "definition": "The energy of the products apart less that of the reactants apart. It's negative where the step releases energy. The surface after was relaxed from this path's end, and may not be in its lowest form.", "eV": {"r²SCAN+rVV10": -0.19, "HSE06-D3(BJ)": -0.18, "rev-vdW-DF2": -0.13, "RPBE": -0.05, "ωB97M-V": -0.21}, "agreement": "The slab's 4 methods with dispersion agree on the sign, and span 0.08 eV, or 42% of r²SCAN+rVV10's value. RPBE, without dispersion, has the same sign as r²SCAN+rVV10.", "zero_point_term_to_add_eV": {"r²SCAN+rVV10": 0.0}}, {"quantity": "reaction energy before anything leaves", "definition": "The energy of the path's end less that of the reactants apart.", "eV": {"r²SCAN+rVV10": -0.62, "HSE06-D3(BJ)": -0.46, "rev-vdW-DF2": -0.31, "RPBE": 0.95, "ωB97M-V": -0.64}, "agreement": "The slab's 4 methods with dispersion agree on the sign, and span 0.33 eV, or 53% of r²SCAN+rVV10's value. RPBE, without dispersion, has the opposite sign to r²SCAN+rVV10.", "zero_point_term_to_add_eV": {"r²SCAN+rVV10": 0.04}}, {"quantity": "desorption energy of what leaves", "definition": "The energy of the products apart less that of the path's end. It includes the surface's relaxation afterwards, and no barrier to it was searched for.", "eV": {"r²SCAN+rVV10": 0.43, "HSE06-D3(BJ)": 0.28, "rev-vdW-DF2": 0.18, "RPBE": -1.0, "ωB97M-V": 0.43}, "agreement": "The slab's 4 methods with dispersion agree on the sign, and span 0.25 eV, or 58% of r²SCAN+rVV10's value. RPBE, without dispersion, has the opposite sign to r²SCAN+rVV10.", "zero_point_term_to_add_eV": {"r²SCAN+rVV10": -0.03}}, {"quantity": "energy of the deepest bound state that a separate search found", "definition": "From the reactants apart. The potential proposed it, and DFT relaxed it. The way into it wasn't calculated. In it the exchange is done, and the molecule that is to leave is still adsorbed. It has the bonds Al18–Cl194 2.15, Al44–F178 1.90, F178–Si193 1.65, Si193–Cl195 1.99, Si193–Cl196 1.99 and Si193–Cl197 1.99 Å.", "eV": {"r²SCAN+rVV10": -1.37, "HSE06-D3(BJ)": -1.26, "rev-vdW-DF2": -1.07, "RPBE": -0.12, "ωB97M-V": -1.36}, "agreement": "The slab's 4 methods with dispersion agree on the sign, and span 0.30 eV, or 22% of r²SCAN+rVV10's value. RPBE, without dispersion, has the same sign as r²SCAN+rVV10."}, {"quantity": "rise from that state", "definition": "The energy of the leaving gas and the surface after the step, less that state's. It is the leaving molecule's desorption (with any later settling of the surface), after the exchange, from the most strongly bound state that a separate search found. It matters only if the molecule reaches that state. The other values count from the path's own states.", "eV": {"r²SCAN+rVV10": 1.18, "HSE06-D3(BJ)": 1.08, "rev-vdW-DF2": 0.94, "RPBE": 0.08, "ωB97M-V": 1.15}, "agreement": "The slab's 4 methods with dispersion span 0.24 eV, or 20% of r²SCAN+rVV10's value."}], "rate_constants": {"about": "log₁₀ of rates in s⁻¹ over one saddle at one site, by harmonic transition-state theory. Each takes its method's energies, and r²SCAN+rVV10's quantum vibrations of the atoms that the zero-point terms cover, with those under 50 cm⁻¹ raised to that. The spread is that of the methods with dispersion. It isn't the whole error, since tunnelling, other paths, anharmonic motion and the other atoms' entropy are left out. None is given where a barrier is too low for the theory, or from a molecule that the method binds by under 3kT. They haven't been checked against measurements, and aren't rates of growth or etching.", "tables": [{"of": "From the gas over saddle 1. It's for a free site and an ideal gas at 1 Torr, and holds while adsorbed molecules mostly desorb again. None is given where they would mostly fill the site. The products lie above this saddle, so the whole step can be far slower. In HSE06-D3(BJ), rev-vdW-DF2 and RPBE another of the path's rises is larger, so there the step can be slower than this.", "rates": [{"celsius": 150, "log10_per_second": {"r²SCAN+rVV10": 4.5, "HSE06-D3(BJ)": 3.6, "rev-vdW-DF2": 2.2, "RPBE": -10.5, "ωB97M-V": 4.4}, "spread_in_decades": 2.3}, {"celsius": 250, "log10_per_second": {"r²SCAN+rVV10": 3.7, "HSE06-D3(BJ)": 3.0, "rev-vdW-DF2": 1.8, "RPBE": -8.4, "ωB97M-V": 3.6}, "spread_in_decades": 1.9}, {"celsius": 350, "log10_per_second": {"r²SCAN+rVV10": 3.2, "HSE06-D3(BJ)": 2.6, "rev-vdW-DF2": 1.6, "RPBE": -7.0, "ωB97M-V": 3.1}, "spread_in_decades": 1.6}]}, {"of": "From the adsorbed complex over saddle 1. The molecule can desorb instead, so this doesn't rank gases by how readily they react. The products lie above this saddle, so the whole step can be far slower. In HSE06-D3(BJ) and rev-vdW-DF2 another of the path's rises is larger, so there the step can be slower than this.", "rates": [{"celsius": 150, "log10_per_second": {"r²SCAN+rVV10": 8.6, "HSE06-D3(BJ)": 8.3, "rev-vdW-DF2": 8.3, "RPBE": null, "ωB97M-V": 8.7}, "spread_in_decades": 0.4}, {"celsius": 250, "log10_per_second": {"r²SCAN+rVV10": 9.2, "HSE06-D3(BJ)": 8.9, "rev-vdW-DF2": 9.0, "RPBE": null, "ωB97M-V": 9.3}, "spread_in_decades": 0.4}, {"celsius": 350, "log10_per_second": {"r²SCAN+rVV10": 9.6, "HSE06-D3(BJ)": 9.4, "rev-vdW-DF2": 9.4, "RPBE": null, "ωB97M-V": 9.7}, "spread_in_decades": 0.3}]}, {"of": "Backwards from the path's end over saddle 1. The molecule can desorb instead, so this doesn't rank gases by how readily they react. In HSE06-D3(BJ) and rev-vdW-DF2 another of the path's rises is larger, so there the step can be slower than this.", "rates": [{"celsius": 150, "log10_per_second": {"r²SCAN+rVV10": 10.2, "HSE06-D3(BJ)": 11.1, "rev-vdW-DF2": 11.5, "RPBE": null, "ωB97M-V": 9.8}, "spread_in_decades": 1.7}, {"celsius": 250, "log10_per_second": {"r²SCAN+rVV10": 10.6, "HSE06-D3(BJ)": 11.4, "rev-vdW-DF2": 11.7, "RPBE": null, "ωB97M-V": 10.3}, "spread_in_decades": 1.4}, {"celsius": 350, "log10_per_second": {"r²SCAN+rVV10": 10.9, "HSE06-D3(BJ)": 11.5, "rev-vdW-DF2": null, "RPBE": null, "ωB97M-V": 10.7}}]}]}, "notes": ["Once the gas had left, the ligand moved to another atom, from Al16 to Al18."], "states": {"about": "All of these are r²SCAN+rVV10's, unless a key names another method. An atom's number is its place in the cell, and a bonded neighbour is any atom within about 1.3 times the sum of the covalent radii, which at a saddle can be a mere contact. Energies count from the surface before the step, with any arriving gas far away. An imaginary wavenumber is from DFT's curvature along a direction that the optimiser's model gave, so its size is a lower limit. A slab's gap and edges are those of the whole thin slab at its k-points, surface states and underside included, so they aren't the material's own. Where a molecule has no bound empty level, its LUMO is a state of its box. The dipole is the whole cell's, and is positive where its positive end is on top.", "in_order": [{"state": "the surface before the step", "is": "a minimum", "lengths_Å": {"F178–Al18": 1.66}, "bonded_neighbours_Å": {"Al16": "F102 1.73, F103 1.75, F101 1.76, F100 1.76, F104 1.76", "Al18": "F178 1.66, F65 1.83, F117 1.84, F105 1.85, F104 1.86, F61 1.90", "F178": "Al18 1.66"}, "bader_charges_e": {"Al16": 2.66, "Al18": 2.66, "F178": -0.87}, "gap_eV": {"r²SCAN+rVV10": 6.76, "HSE06-D3(BJ)": 8.19}, "band_edges_from_the_vacuum_eV": {"r²SCAN+rVV10": {"highest_filled": -10.18, "lowest_empty": -3.42}, "HSE06-D3(BJ)": {"highest_filled": -11.36, "lowest_empty": -3.17}}, "dipole_e_Å": 0.0}, {"state": "the arriving gas", "is": "a molecule of SiCl₄", "lengths_Å": {"Si193–Cl194": 2.02}, "bonded_neighbours_Å": {"Si193": "Cl197 2.02, Cl194 2.02, Cl195 2.02, Cl196 2.02", "Cl194": "Si193 2.02"}, "bader_charges_e": {"Si193": 3.03, "Cl194": -0.76}, "homo_lumo_gap_eV": {"r²SCAN+rVV10": 7.08, "HSE06-D3(BJ)": 7.89}}, {"state": "the adsorbed complex", "is": "a minimum off the path, the lowest that was found with the gas whole, which may lie at another site", "energy_eV": -0.69, "lengths_Å": {"Si193–Cl194": 2.01, "Cl196–Al16": 2.53, "Cl196–F183": 2.89}, "bonded_neighbours_Å": {"Al16": "F101 1.77, F103 1.78, F100 1.78, F104 1.78, F102 1.79, Cl196 2.53", "F183": "Al45 1.66", "Si193": "Cl197 2.00, Cl195 2.00, Cl194 2.01, Cl196 2.10", "Cl194": "Si193 2.01", "Cl196": "Si193 2.10, Al16 2.53"}, "bader_charges_e": {"Al16": 2.65, "F183": -0.87, "Si193": 3.02, "Cl194": -0.74, "Cl196": -0.76, "sum over the atoms from the gas": 0.06}, "gap_eV": {"r²SCAN+rVV10": 5.95, "HSE06-D3(BJ)": 6.88}, "dipole_e_Å": 0.59, "other_bonds_since_the_reactants": "Al16–Cl196 formed"}, {"state": "the path's start", "is": "a minimum", "energy_eV": -0.63, "lengths_Å": {"Cl194–Al16": 2.58, "Si193–F178": 2.99, "Si193–Cl194": 2.1, "F178–Al18": 1.67}}, {"state": "saddle 1", "is": "a saddle", "energy_eV": -0.42, "lengths_Å": {"Cl194–Al16": 2.46, "Si193–F178": 2.04, "Si193–Cl194": 2.18, "F178–Al18": 1.73}, "angles_deg": {"Si193–Cl194–Al16": 121, "Cl194–Si193–F178": 80, "Al18–F178–Si193": 159}, "imaginary_wavenumber_per_cm": 41, "bonded_neighbours_Å": {"Al16": "F103 1.77, F101 1.78, F100 1.78, F102 1.80, F104 1.80, Cl194 2.46", "Al18": "F178 1.73, F104 1.80, F65 1.82, F117 1.82, F105 1.83, F61 1.84", "F178": "Al18 1.73, Si193 2.04", "Si193": "Cl195 2.02, Cl196 2.05, Cl197 2.07, Cl194 2.18, F178 2.04", "Cl194": "Si193 2.18, Al16 2.46"}, "bader_charges_e": {"Al16": 2.65, "Al18": 2.66, "F178": -0.89, "Si193": 3.02, "Cl194": -0.75}, "gap_eV": {"r²SCAN+rVV10": 5.25, "HSE06-D3(BJ)": 6.16}, "dipole_e_Å": 0.24}, {"state": "intermediate 1", "is": "a minimum", "energy_eV": -0.57, "lengths_Å": {"Cl194–Al16": 2.46, "Si193–F178": 1.76, "Si193–Cl194": 2.26, "F178–Al18": 1.8}, "other_bonds_since_the_reactants": "Al17–Cl197 formed"}, {"state": "saddle 2", "is": "a saddle", "energy_eV": -0.45, "lengths_Å": {"Cl194–Al16": 2.27, "Si193–F178": 1.68, "Si193–Cl194": 2.78, "F178–Al18": 1.85}, "angles_deg": {"Si193–Cl194–Al16": 108, "Cl194–Si193–F178": 71, "Al18–F178–Si193": 155}, "imaginary_wavenumber_per_cm": 114, "bonded_neighbours_Å": {"Al16": "F101 1.79, F100 1.80, F103 1.80, F104 1.85, F102 1.86, Cl194 2.27", "Al18": "F104 1.76, F61 1.78, F105 1.80, F65 1.81, F117 1.81, F178 1.85", "F178": "Si193 1.68, Al18 1.85", "Si193": "F178 1.68, Cl196 1.99, Cl195 2.00, Cl197 2.13", "Cl194": "Al16 2.27"}, "bader_charges_e": {"Al16": 2.64, "Al18": 2.66, "F178": -0.91, "Si193": 3.05, "Cl194": -0.74}, "gap_eV": {"r²SCAN+rVV10": 4.89, "HSE06-D3(BJ)": 5.8}, "dipole_e_Å": 0.72, "other_bonds_since_the_reactants": "Al17–Cl197 formed"}, {"state": "the path's end", "is": "a minimum", "energy_eV": -0.62, "lengths_Å": {"Cl194–Al16": 2.17, "Si193–F178": 1.66, "Si193–Cl194": 3.56, "F178–Al18": 1.93}, "bonded_neighbours_Å": {"Al16": "F101 1.79, F103 1.82, F100 1.82, F104 1.88, F102 1.88, Cl194 2.17", "Al18": "F104 1.75, F61 1.80, F105 1.80, F65 1.80, F117 1.82, F178 1.93", "F178": "Si193 1.66, Al18 1.93", "Si193": "F178 1.66, Cl196 1.97, Cl195 1.99, Cl197 2.03", "Cl194": "Al16 2.17"}, "bader_charges_e": {"Al16": 2.63, "Al18": 2.66, "F178": -0.9, "Si193": 3.12, "Cl194": -0.81}, "gap_eV": {"r²SCAN+rVV10": 4.69, "HSE06-D3(BJ)": 5.61}, "dipole_e_Å": 0.87}, {"state": "the surface after the step", "is": "a minimum", "lengths_Å": {"Cl194–Al16": 3.82}, "bonded_neighbours_Å": {"Al16": "F102 1.73, F103 1.75, F100 1.76, F101 1.76, F104 1.77", "Al18": "F65 1.83, F117 1.84, F105 1.84, F104 1.85, F61 1.91, Cl194 2.14", "Cl194": "Al18 2.14"}, "bader_charges_e": {"Al16": 2.66, "Al18": 2.63, "Cl194": -0.81}, "gap_eV": {"r²SCAN+rVV10": 5.26, "HSE06-D3(BJ)": 6.18}, "band_edges_from_the_vacuum_eV": {"r²SCAN+rVV10": {"highest_filled": -8.69, "lowest_empty": -3.43}, "HSE06-D3(BJ)": {"highest_filled": -9.36, "lowest_empty": -3.18}}, "dipole_e_Å": -0.01, "other_bonds_since_the_reactants": "Al18–Cl194 formed"}, {"state": "the leaving gas", "is": "a molecule of SiCl₃F", "lengths_Å": {"Si193–F178": 1.57}, "bonded_neighbours_Å": {"F178": "Si193 1.57", "Si193": "F178 1.57, Cl197 2.01, Cl196 2.01, Cl195 2.01"}, "bader_charges_e": {"F178": -0.86, "Si193": 3.14}, "homo_lumo_gap_eV": {"r²SCAN+rVV10": 7.46, "HSE06-D3(BJ)": 8.19}}]}, "structures": {"about": "Positions in Å of the reacting groups and the atoms that hold them, with the vacuum along +z. The minima and saddles are r²SCAN+rVV10's. The slab is periodic in its plane, so two bonded atoms may be printed a cell apart.", "the path's start": "Al16 10.93 3.84 14.67; Al17 7.31 0.42 14.53; Al18 10.83 0.37 14.90; F61 11.06 -0.02 13.07; F65 12.63 0.08 15.09; F100 12.68 4.09 14.45; F101 10.76 5.56 15.08; F102 10.56 4.14 12.96; F103 9.24 3.54 15.09; F104 11.19 2.10 14.42; F105 9.05 0.63 14.47; F117 10.52 -1.42 15.13; F178 10.58 0.73 16.51; Si193 10.40 2.73 18.72; Cl194 11.51 3.59 17.17; Cl195 11.48 1.20 19.44; Cl196 10.30 4.20 20.10; Cl197 8.54 2.21 18.18", "saddle 1": "Al16 10.94 3.82 14.69; Al17 7.32 0.42 14.57; Al18 10.86 0.36 14.81; F61 11.07 -0.06 13.04; F65 12.63 0.07 15.06; F100 12.68 4.07 14.44; F101 10.76 5.54 15.10; F102 10.57 4.14 12.96; F103 9.23 3.51 15.02; F104 11.20 2.07 14.35; F105 9.08 0.64 14.49; F117 10.52 -1.40 15.14; F178 10.68 0.77 16.48; Si193 10.12 1.85 18.13; Cl194 11.28 3.37 17.08; Cl195 11.35 0.59 19.12; Cl196 9.49 3.15 19.59; Cl197 8.26 1.10 17.60", "saddle 2": "Al16 10.97 3.83 14.81; Al17 7.34 0.40 14.65; Al18 10.86 0.36 14.68; F61 11.13 -0.10 12.98; F65 12.60 0.11 15.10; F100 12.71 4.09 14.41; F101 10.76 5.58 15.10; F102 10.59 4.11 13.01; F103 9.21 3.54 15.05; F104 11.19 2.05 14.33; F105 9.11 0.64 14.40; F117 10.52 -1.37 15.11; F178 10.53 0.77 16.46; Si193 9.61 1.31 17.76; Cl194 11.38 3.31 16.98; Cl195 10.66 0.55 19.27; Cl196 8.51 2.89 18.29; Cl197 8.06 -0.03 17.20", "the path's end": "Al16 11.02 3.86 14.83; Al17 7.31 0.38 14.60; Al18 10.86 0.37 14.73; F61 11.10 -0.09 13.02; F65 12.59 0.12 15.16; F100 12.75 4.13 14.32; F101 10.73 5.61 15.03; F102 10.61 4.10 13.01; F103 9.25 3.52 15.05; F104 11.19 2.04 14.37; F105 9.09 0.60 14.48; F117 10.52 -1.37 15.17; F178 10.46 0.78 16.58; Si193 9.48 0.80 17.91; Cl194 11.56 3.50 16.91; Cl195 10.58 -0.10 19.31; Cl196 8.77 2.57 18.38; Cl197 7.96 -0.39 17.27", "the deeper bound state": "Al16 10.92 3.88 14.53; Al18 10.82 0.41 14.91; Al44 14.58 7.30 14.64; F61 11.07 0.00 13.07; F65 12.61 0.10 15.08; F100 12.66 4.08 14.45; F101 10.79 5.52 15.14; F102 10.52 4.21 12.88; F103 9.29 3.56 15.09; F104 11.19 2.14 14.36; F105 9.06 0.64 14.39; F117 10.50 -1.39 15.13; F178 15.03 6.96 16.46; Si193 15.04 6.98 18.11; Cl194 10.46 0.98 16.94; Cl195 16.38 5.62 18.67; Cl196 15.52 8.85 18.60; Cl197 13.17 6.54 18.64"}, "run_times": ["search for a molecule's low forms with the learned potential OrbMol-v2, 2 runs (5 atoms): 13 to 18 s each on 8 vCPUs (AMD EPYC).", "search for the step's paths with the learned potential PET-MAD and D3(BJ) (197 atoms): 4,354 s on 16 vCPUs (AMD EPYC).", "r²SCAN+rVV10 relaxation, with the learned potential PET-MAD choosing the steps, 13 runs (192 to 197 atoms): 53 to 447 s each on 16 vCPUs (AMD EPYC, Intel Xeon).", "r²SCAN+rVV10 single point, with a search for lower electronic states, 18 runs (192 to 197 atoms): 75 to 391 s each on 16 vCPUs (AMD EPYC, Intel Xeon).", "r²SCAN+rVV10 relaxation of a molecule in the DFT code, with the learned potential PET-MAD choosing the steps, 3 runs (5 atoms): 16 to 21 s each on 8 vCPUs (AMD EPYC).", "r²SCAN+rVV10 single point of a molecule in the DFT code, with a search for lower electronic states, 5 runs (5 atoms): 22 to 35 s each on 8 vCPUs (AMD EPYC).", "r²SCAN+rVV10 search for saddles and their ends in the DFT code, with the learned potential PET-MAD choosing the steps, 2 runs (197 atoms): 907 to 1,037 s each on 16 vCPUs (AMD EPYC).", "rev-vdW-DF2 single point of a molecule in the DFT code, with a search for lower electronic states, 4 runs (5 atoms): 15 to 26 s each on 8 vCPUs (AMD EPYC).", "RPBE single point of a molecule in the DFT code, with a search for lower electronic states, 4 runs (5 atoms): 8 to 12 s each on 8 vCPUs (AMD EPYC).", "HSE06-D3(BJ) single point of a molecule in the DFT code, with a search for lower electronic states, 4 runs (5 atoms): 16 to 28 s each on 8 vCPUs (AMD EPYC).", "ωB97M-V single point of a molecule in the DFT code, with a search for lower electronic states, 4 runs (5 atoms): 55 to 99 s each on 8 vCPUs (AMD EPYC).", "rev-vdW-DF2 single point, with a search for lower electronic states, 4 runs (192 to 197 atoms): 48 to 88 s each on 16 vCPUs (AMD EPYC).", "RPBE single point, with a search for lower electronic states, 4 runs (192 to 197 atoms): 39 to 170 s each on 16 vCPUs (AMD EPYC, Intel Xeon).", "HSE06-D3(BJ) single point, with a search for lower electronic states, 2 runs (192 to 197 atoms): 20 to 21 s each on one H100.", "ωB97M-V single point, with a search for lower electronic states, 3 runs (192 atoms): 36 to 45 s each on one H200.", "rev-vdW-DF2 single points on 5 structures in the DFT code, with a search for lower electronic states (197 atoms): 1,013 s on 16 vCPUs (Intel Xeon).", "RPBE single points on 5 structures in the DFT code, with a search for lower electronic states (197 atoms): 272 s on 16 vCPUs (AMD EPYC).", "HSE06-D3(BJ) single points on 5 structures in the DFT code, with a search for lower electronic states (197 atoms): 6,972 s on 16 vCPUs (Intel Xeon).", "ωB97M-V single points on 5 structures in the DFT code, with a search for lower electronic states (197 atoms): 11,905 s on 16 vCPUs (Intel Xeon 6975P-C).", "r²SCAN+rVV10 force constants by finite differences in the DFT code, 6 runs (192 to 197 atoms): 838 to 1,474 s each on 16 vCPUs (AMD EPYC).", "r²SCAN+rVV10 force constants by finite differences in the DFT code, 2 runs (5 atoms): 74 to 110 s each on 8 vCPUs (AMD EPYC).", "search for bound states with the learned potential PET-MAD and D3(BJ) (197 atoms): 506 s on 16 vCPUs (Intel Xeon).", "ωB97M-V single point, with a search for lower electronic states (197 atoms): 42 s on one H100.", "HSE06-D3(BJ) single point, with a search for lower electronic states, 2 runs (192 atoms): 16 to 17 s each on one H200.", "search for low forms with the learned potential PET-MAD and D3(BJ) (192 atoms): 3,221 s on 16 vCPUs (AMD EPYC).", "r²SCAN+rVV10 relaxation of a molecule in the DFT code, with the learned potential OrbMol-v2 choosing the steps, 2 runs (5 atoms): 16 to 17 s each on 16 vCPUs (AMD EPYC)."]}